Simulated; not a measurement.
{"formula": "Cs2PdBr6", "space_group": "Fm-3m", "property": "orbital make-up of the electronic states", "method": {"name": "r²SCAN+rVV10, with Löwdin's projections of the states", "program": "our DFT code", "known_error": "In our tests on 61 crystals, our DFT code and VASP agreed within 0.05 eV on a centre and 1 point on a share nine times in ten, but another choice of orbitals often changes a share by 10 to 60% of itself, and typically moves a centre by 0.1 eV, or by 0.3 for an early metal's d and 0.7 for a metal's p."}, "notes": ["Our DFT code projects the states on free atoms' orbitals, made orthogonal by Löwdin's method, and our own script averages over energy, so counts and shares are approximate.", "A shell's centre is the mean energy of the middle 80% of its filled states, over all its element's atoms, and its marks are the means around their 10% and 90% points. Its count includes its share of the bonds, so a formally empty shell has one too.", "Energies are from the valence-band top, and states are counted down to −12 eV, or −17 for Cs 5p and Br 4p. A shell may have gaps between its marks, so its centre is a mean and needn't be a level. Weight in a distant band can pull a mark far out, and the centre too.", "The shares of the highest filled and the lowest empty state are means over any states that are degenerate with them. Those within 0.3 eV can differ, since a flatter band nearby can outweigh that state.", "The rest of the states lies in shells that aren't named, such as most elements' outer s, or in no orbital, as between the atoms. Most metals' empty p shells aren't projected on, so their neighbours' counts and shares take in part of that weight.", "The empty d shell of Cs isn't projected on, so the other atoms' shares take in part of that weight.", "These states are calculated without spin–orbit coupling, which would split Br 4p and Cs 5p."], "caution": "The crystal's structure or ground state is in some doubt; see the notes after the results.", "structure": {"cell": {"a": 10.559}, "sites": [["Cs", "8c", 0.25, 0.25, 0.25], ["Pd", "4a", 0, 0, 0], ["Br", "24e", 0.2361, 0, 0]], "relaxed_in": "r²SCAN+rVV10", "starting_structure": "a calculated one from the Materials Project"}, "values": {"filled_shells": {"Cs 5p": {"electrons_per_atom": 6.0, "centre_eV": -6.35, "lower_mark_eV": -6.4, "upper_mark_eV": -6.0}, "Pd 4d": {"electrons_per_atom": 8.5, "centre_eV": -3.44, "lower_mark_eV": -4.3, "upper_mark_eV": -0.9}, "Br 4p": {"electrons_per_atom": 5.4, "centre_eV": -1.4, "lower_mark_eV": -3.8, "upper_mark_eV": -0.3}}, "shares_within_0.3_eV_of_the_valence_band_top_percent": {"Br 4p": 99, "the rest": 1}, "shares_within_0.3_eV_of_the_conduction_band_bottom_percent": {"Br 4p": 62, "Pd 4d": 33, "the rest": 5}, "shares_of_the_highest_filled_state_percent": {"Br 4p": 100}, "shares_of_the_lowest_empty_state_percent": {"Br 4p": 59, "Pd 4d": 36, "the rest": 6}}, "ground_state": {"method": "r²SCAN+rVV10", "program": "our DFT code", "energy_above_hull_meV_per_atom": 0, "magnetic_order": "none"}, "notes_on_the_results": {"notes": ["The highest energy at which Cs 5p holds most of the states is −6.24 eV, and the next band begins 1.70 eV above that.", "The remaining notes are on the crystal's structure and ground state.", "In our tests on compounds of Rh, Ir, Pd, Pt or Au with oxygen or a halogen, so narrow a gap in r²SCAN+rVV10 was typically 45 to 65% narrower than HSE06's, which may itself be too wide."]}, "run_times": {"this_property": ["Our DFT code, r²SCAN+rVV10 single point with density of states (9 atoms, 5×5×5 k-mesh, 9×9×9 k-mesh for the density of states): 9 s on 16 vCPUs (Intel Xeon)."]}}